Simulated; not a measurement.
{"material": "amorphous SiO₂/largely crystalline HfO₂ with an oxide layer of 75% Pm and 25% Lu", "family": "dipole layers between amorphous silica and largely crystalline hafnia", "design": {"dopant": "Pm", "codopant": "Lu", "share": 25}, "added_cations_1e14_per_cm2": {"Lu": 1.81, "Pm": 5.44}, "method": "Learned potentials made this structure. NEP89 quenched the two films, and PET-MAD relaxed them, and then, with every mass set to 25 u, melted the middle of the stack at 5000 K, held it at 3200 K for 4.5 ps, cooled it to 1400 K in 9 ps and then to 100 K, and relaxed it. r²SCAN in our DFT code at 500 eV (PAW, Γ point, dipole correction) then relaxed it for up to 12 steps, towards 0.12 eV/Å. Atoms tagged 0 stayed where the potentials put them, and those tagged 2 moved as one body. The undoped stacks' and crystalline oxides' values were calculated beforehand in our DFT code, with the same PAW files. A threshold shift is the vacuum step of a blank, which is the same stack with a layer of HfO₂, less this stack's. The learned potential is poor for open 4f shells, so it melted La in place of Pm, and only the DFT relaxation tells the two apart. There Pm is trivalent, with its 4f electrons held in the core, so their levels are left out of the gap.", "check_against_measurements": "This method missed its check: for six elements, differences between mean shifts were 0.32 V off, where 0.25 was allowed and predicting no change gives 0.44. That supports a large change's direction, and not its size. The other quantities are unchecked. No measured shift was compared for Lu. No measured shift was compared for Pm.", "limits": "There is no silicon channel, gate metal or fixed charge, and the layer was put at the interface by hand. The potentials have no explicit long-range electrostatics. PET-MAD's energies favour large dipoles more than r²SCAN's do, so it probably exaggerates differences between layers. The slab's free faces can set its gap. The melt's height is fixed by an assumed volume for each oxide, which the added thickness mostly repeats.", "note": "This is one small glass. Its step scatters from glass to glass by 0.6 to 1.2 V, depending on the layer, so only the mean of many is a prediction. A state's shares are as our DFT code divides it among the atoms, and another division would give other shares.", "caution": "Some of these results are doubtful; see the notes after them.", "zero_of_the_shifts": "The blank only adds HfO₂ to HfO₂, which should shift nothing, yet its vacuum step lies 0.26 ± 0.05 V from that of the stack with no layer, for an unknown cause. So the zero of these shifts is unsure by about that much, and those from the blank were mostly more negative than the measured ones.", "threshold_shift_of_all_cells_V": {"mean": -0.465, "standard_error": 0.071, "cells": 128, "mean_from_the_stack_with_no_layer": -0.201}, "r2SCAN": {"vacuum_step_hafnia_less_silica_eV": -0.532, "slab_gap_eV": 4.074, "highest_filled_state_shares": {"Si": 0.0, "O": 0.95, "Hf": 0.04, "Pm": 0.0, "Lu": 0.0}, "lowest_empty_state_shares": {"Si": 0.08, "O": 0.58, "Hf": 0.05, "Pm": 0.27, "Lu": 0.03}, "threshold_shift_V": -1.385, "largest_force_left_eV_per_angstrom": 0.215, "dopants": {"Lu": {"effective_coordination_number": 4.64, "oxygen_bond_angstrom": 2.204, "share_of_its_oxygens_on_Si": 0.44, "share_of_its_oxygens_on_Hf": 0.56}, "Pm": {"effective_coordination_number": 5.19, "oxygen_bond_angstrom": 2.348, "share_of_its_oxygens_on_Si": 0.5, "share_of_its_oxygens_on_Hf": 0.54}}, "Si_O_Si_bridges": 42, "oxygens_on_one_Si": 12, "O_O_bonds": 0}, "structure_from_the_learned_potentials": {"cell_angstrom": [10.5, 10.5, 29.0], "elements": "Si Si O O Si O Si O O O O O Si O O O Si O O O O Si O O Si O O O O O Si O O O O O O Si O O Si O O O Si O O O O O O Si O Si O O O Si O Si Si O Si Si Si Si Si O Si O Si O O O O Hf O Hf O O Hf O O Hf Hf Hf O Hf Hf O Hf O O O O O O O O Hf Hf O O O Hf Hf O Hf O O O O O Hf O O Hf Hf O O O Hf O O O O O Hf O O O Hf Hf O O O O Hf Hf Hf O O O O O Pm O Lu O Pm O O O Pm Lu O O Pm O O Pm O O Pm", "tags": "11101100101010010100111100111001100011101110011100100000011110100000011022212222111112112111122221212221221222112112221111211121112221221121212111111111111111111111", "positions_angstrom": [[8.992, 8.911, 10.941], [1.111, 5.618, 10.579], [9.472, 10.232, 10.098], [8.092, 8.083, 7.594], [0.31, 3.134, 8.837], [9.812, 8.873, 12.303], [3.524, 4.917, 7.619], [3.116, 3.634, 6.674], [2.979, 9.541, 13.16], [4.098, 6.416, 5.127], [4.369, 3.241, 11.334], [0.769, 2.7, 5.698], [10.353, 5.356, 13.198], [2.774, 8.664, 6.097], [2.64, 6.227, 7.26], [7.734, 1.609, 9.478], [5.498, 5.743, 5.759], [0.56, 4.663, 9.334], [1.29, 6.825, 5.171], [4.812, 10.078, 5.691], [6.929, 6.271, 10.981], [4.81, 3.427, 9.777], [9.232, 7.697, 9.898], [3.986, 1.031, 14.813], [6.309, 0.128, 5.885], [5.06, 5.32, 7.266], [4.238, 5.604, 17.968], [4.331, 5.83, 11.623], [3.61, 4.318, 9.119], [6.863, 2.955, 7.328], [2.055, 2.389, 6.654], [5.146, 1.998, 9.098], [3.505, 4.117, 13.592], [10.346, 6.828, 7.512], [1.585, 2.335, 8.212], [8.13, 5.674, 8.606], [10.418, 5.953, 11.662], [5.871, 9.073, 11.917], [7.445, 9.256, 11.473], [6.619, 6.899, 5.703], [9.05, 1.267, 10.321], [10.308, 2.215, 10.048], [8.304, 4.072, 11.086], [3.594, 10.123, 8.126], [2.75, 7.057, 5.866], [8.771, 1.575, 11.908], [6.189, 4.232, 9.64], [6.119, 5.285, 13.447], [6.418, 1.572, 5.126], [9.166, 7.465, 5.271], [4.888, 9.01, 10.693], [3.431, 10.082, 6.52], [10.021, 4.987, 5.761], [7.791, 7.989, 5.986], [2.642, 0.963, 6.156], [6.151, 4.342, 5.152], [6.517, 0.387, 7.47], [3.5, 4.47, 12.04], [9.169, 5.854, 14.146], [5.819, 6.182, 12.162], [4.19, 10.065, 14.107], [9.66, 3.036, 7.681], [7.491, 5.061, 10.038], [9.029, 7.041, 8.433], [10.364, 6.546, 5.901], [6.956, 3.012, 5.695], [6.589, 1.735, 8.356], [8.534, 3.008, 5.299], [9.867, 3.431, 6.106], [1.812, 7.0, 10.162], [8.695, 3.167, 12.428], [7.341, 9.453, 5.433], [6.019, 7.386, 23.868], [8.412, 9.135, 21.861], [3.212, 0.385, 23.815], [7.045, 9.641, 16.892], [5.69, 2.136, 22.057], [9.828, 0.382, 22.346], [6.019, 0.386, 23.868], [3.162, 9.137, 21.858], [0.424, 3.881, 18.355], [9.581, 3.975, 20.16], [4.208, 3.914, 20.122], [3.435, 2.003, 19.757], [3.078, 1.535, 16.722], [7.163, 9.135, 23.445], [4.601, 7.417, 20.321], [9.11, 9.101, 19.503], [4.577, 7.386, 22.341], [7.091, 0.702, 15.739], [2.357, 9.515, 19.724], [2.176, 2.623, 18.274], [9.004, 9.44, 17.421], [5.69, 5.635, 22.056], [3.161, 2.137, 21.859], [0.77, 0.382, 23.871], [3.161, 5.639, 21.859], [9.369, 2.649, 17.707], [8.46, 3.887, 23.82], [8.465, 5.728, 19.632], [1.915, 5.633, 23.446], [6.019, 3.887, 23.87], [0.44, 9.134, 22.058], [3.917, 3.376, 16.134], [7.164, 5.635, 23.446], [1.915, 2.133, 23.446], [2.716, 7.654, 18.708], [7.164, 2.135, 23.446], [0.769, 3.884, 23.874], [3.21, 3.885, 23.814], [5.384, 8.655, 17.774], [6.4, 4.623, 16.132], [8.411, 2.137, 21.862], [5.357, 4.039, 17.838], [10.126, 3.714, 13.0], [3.211, 7.386, 23.817], [9.827, 7.383, 22.346], [4.578, 3.887, 22.342], [7.196, 10.25, 19.011], [9.379, 5.423, 17.924], [0.805, 4.324, 16.419], [3.263, 5.848, 19.69], [0.439, 5.634, 22.059], [9.512, 0.377, 20.279], [10.131, 9.67, 14.932], [7.393, 7.633, 19.476], [0.439, 2.134, 22.061], [3.515, 8.138, 16.924], [4.8, 2.055, 18.162], [0.575, 9.273, 18.801], [0.771, 7.383, 23.871], [1.916, 9.132, 23.445], [9.827, 3.883, 22.347], [4.589, 9.074, 15.311], [8.46, 7.386, 23.821], [8.46, 0.384, 23.819], [4.465, 0.107, 20.188], [5.844, 8.892, 19.722], [4.579, 0.387, 22.343], [0.491, 9.849, 16.796], [5.69, 9.136, 22.055], [1.882, 0.801, 20.122], [8.411, 5.638, 21.861], [1.265, 1.05, 16.184], [1.26, 5.834, 13.876], [8.073, 2.069, 19.485], [1.522, 5.146, 19.391], [2.55, 4.937, 15.403], [1.682, 8.406, 16.051], [2.864, 9.024, 9.877], [2.052, 4.569, 11.395], [7.296, 8.351, 15.401], [9.757, 7.308, 20.258], [5.474, 2.977, 14.387], [5.964, 6.718, 15.082], [5.564, 10.223, 13.064], [6.943, 4.354, 19.036], [8.265, 10.267, 13.951], [2.982, 10.158, 17.755], [7.747, 2.965, 13.707], [8.906, 4.216, 15.916], [3.877, 6.607, 15.586], [5.81, 7.687, 12.826], [1.089, 8.279, 13.763]]}, "structure_after_r2SCAN": {"cell_angstrom": [10.5, 10.5, 29.0], "elements": "Si Si O O Si O Si O O O O O Si O O O Si O O O O Si O O Si O O O O O Si O O O O O O Si O O Si O O O Si O O O O O O Si O Si O O O Si O Si Si O Si Si Si Si Si O Si O Si O O O O Hf O Hf O O Hf O O Hf Hf Hf O Hf Hf O Hf O O O O O O O O Hf Hf O O O Hf Hf O Hf O O O O O Hf O O Hf Hf O O O Hf O O O O O Hf O O O Hf Hf O O O O Hf Hf Hf O O O O O Pm O Lu O Pm O O O Pm Lu O O Pm O O Pm O O Pm", "tags": "11101100101010010100111100111001100011101110011100100000011110100000011022212222111112112111122221212221221222112112221111211121112221221121212111111111111111111111", "positions_angstrom": [[9.148, 8.962, 10.844], [1.132, 5.705, 10.539], [9.531, 10.297, 9.99], [8.092, 8.083, 7.594], [0.333, 3.185, 8.822], [10.023, 8.918, 12.158], [3.524, 4.917, 7.619], [3.116, 3.634, 6.674], [3.031, 9.753, 12.484], [4.098, 6.416, 5.127], [4.415, 3.331, 11.348], [0.769, 2.7, 5.698], [10.382, 5.478, 13.172], [2.774, 8.664, 6.097], [2.64, 6.227, 7.26], [7.741, 1.631, 9.479], [5.498, 5.743, 5.759], [0.605, 4.725, 9.281], [1.29, 6.825, 5.171], [4.812, 10.078, 5.691], [6.994, 6.326, 10.9], [4.838, 3.449, 9.778], [9.312, 7.716, 9.854], [3.992, 1.412, 14.107], [6.309, 0.128, 5.885], [5.06, 5.32, 7.266], [4.377, 5.464, 17.566], [4.367, 5.958, 11.487], [3.629, 4.32, 9.113], [6.863, 2.955, 7.328], [2.055, 2.389, 6.654], [5.158, 2.011, 9.112], [3.582, 4.375, 13.521], [10.346, 6.828, 7.512], [1.585, 2.335, 8.212], [8.13, 5.674, 8.606], [10.413, 5.989, 11.602], [6.025, 9.086, 11.736], [7.63, 9.291, 11.448], [6.619, 6.899, 5.703], [9.088, 1.314, 10.288], [10.332, 2.294, 10.051], [8.365, 4.084, 11.037], [3.594, 10.123, 8.126], [2.75, 7.057, 5.866], [8.849, 1.6, 11.893], [6.217, 4.24, 9.638], [6.192, 5.319, 13.269], [6.418, 1.572, 5.126], [9.166, 7.465, 5.271], [5.162, 8.868, 10.446], [3.431, 10.082, 6.52], [10.021, 4.987, 5.761], [7.791, 7.989, 5.986], [2.642, 0.963, 6.156], [6.151, 4.342, 5.152], [6.517, 0.387, 7.47], [3.539, 4.612, 11.958], [9.13, 5.871, 14.096], [5.853, 6.286, 12.046], [4.142, 10.398, 13.532], [9.66, 3.036, 7.681], [7.522, 5.067, 10.024], [9.029, 7.041, 8.433], [10.364, 6.546, 5.901], [6.956, 3.012, 5.695], [6.589, 1.735, 8.356], [8.534, 3.008, 5.299], [9.867, 3.431, 6.106], [1.847, 7.097, 10.173], [8.79, 3.22, 12.379], [7.341, 9.453, 5.433], [6.234, 7.32, 23.468], [8.627, 9.068, 21.461], [3.427, 0.319, 23.416], [7.258, 9.82, 16.627], [5.905, 2.069, 21.657], [10.044, 0.315, 21.946], [6.234, 0.32, 23.469], [3.377, 9.07, 21.459], [0.629, 3.829, 17.974], [9.814, 3.906, 19.767], [4.412, 3.828, 19.681], [3.605, 1.891, 19.348], [3.236, 1.544, 16.263], [7.378, 9.068, 23.046], [4.871, 7.317, 19.922], [9.284, 9.053, 19.163], [4.792, 7.319, 21.942], [7.307, 0.816, 15.423], [2.473, 9.444, 19.396], [2.352, 2.563, 17.877], [9.191, 9.525, 17.104], [5.905, 5.568, 21.656], [3.376, 2.07, 21.459], [0.985, 0.316, 23.472], [3.376, 5.572, 21.46], [9.606, 2.521, 17.357], [8.675, 3.82, 23.42], [8.633, 5.662, 19.248], [2.13, 5.566, 23.047], [6.234, 3.82, 23.47], [0.655, 9.068, 21.659], [4.094, 3.422, 15.88], [7.379, 5.568, 23.047], [2.13, 2.067, 23.046], [3.023, 7.693, 18.313], [7.379, 2.068, 23.047], [0.984, 3.817, 23.474], [3.425, 3.819, 23.415], [5.561, 8.82, 17.351], [6.65, 4.543, 15.921], [8.626, 2.07, 21.462], [5.519, 3.905, 17.597], [10.201, 3.801, 12.988], [3.426, 7.319, 23.418], [10.042, 7.317, 21.947], [4.793, 3.82, 21.942], [7.375, 10.287, 18.746], [9.486, 5.318, 17.536], [0.948, 4.282, 16.052], [3.467, 5.833, 19.272], [0.654, 5.567, 21.66], [9.738, 0.336, 19.894], [10.319, 9.709, 14.652], [7.57, 7.601, 18.989], [0.654, 2.067, 21.662], [3.702, 8.354, 16.501], [4.97, 1.913, 17.747], [0.731, 9.156, 18.471], [0.986, 7.317, 23.471], [2.131, 9.066, 23.046], [10.042, 3.816, 21.948], [4.178, 9.561, 14.905], [8.675, 7.319, 23.421], [8.676, 0.318, 23.419], [4.64, 0.032, 19.79], [6.006, 8.862, 19.326], [4.794, 0.32, 21.944], [0.68, 9.88, 16.496], [5.905, 9.07, 21.656], [2.041, 0.742, 19.784], [8.626, 5.571, 21.462], [1.447, 1.054, 15.741], [1.287, 6.053, 13.793], [8.364, 2.04, 19.161], [1.716, 5.194, 18.895], [2.758, 5.141, 15.337], [1.778, 8.348, 15.764], [3.063, 9.044, 9.986], [2.084, 4.651, 11.335], [7.389, 8.535, 15.102], [9.917, 7.229, 19.869], [5.555, 3.183, 14.12], [6.413, 6.603, 14.987], [5.628, 10.335, 12.718], [7.152, 4.19, 18.767], [8.409, 10.2, 13.727], [3.008, 10.223, 17.421], [7.822, 3.062, 13.635], [9.048, 4.017, 15.649], [4.297, 6.804, 15.314], [5.903, 7.77, 12.725], [1.292, 8.413, 13.534]]}, "notes_on_the_results": {"known_limit": "Where our DFT code holds a lanthanide's 4f shell in the core, it uses pslibrary's PAW files with an added f projector. That projector was set by agreement with VASP, so a repeat in VASP isn't wholly independent. "}, "run_times": ["melt and quench of 2 cells with the learned potential PET-MAD, 64 runs (164 atoms): 3,929 to 6,379 s each on 4 vCPUs (AMD EPYC).", "r²SCAN relaxation in our DFT code, 128 runs (164 atoms): 197 to 1,053 s each on 16 vCPUs (AMD EPYC, Intel Xeon).", "HSE06 single point in our DFT code, 4 runs (164 atoms): 778 to 956 s each on 16 vCPUs (AMD EPYC, Intel Xeon)."]}